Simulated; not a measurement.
{"material": "WSi₂N₄ on SbI₃", "family": "stacked monolayers of unlike semiconductors", "design": {"first": "SbI3", "second": "WSi2N4"}, "what": "The band offsets of one monolayer on another. The barrier for an electron is the second sheet's conduction edge less the first's, and for a hole the first's valence edge less the second's. Where a sheet's two faces are of different elements, the one named last faces the other sheet. A polar sheet's free structure may be given either way up. No sheet's stability was tested. Structures are Cartesian, in Å.", "method": "Each free sheet is relaxed in r²SCAN+rVV10 within its structure type, after a rough relaxation in PBEsol. Its band edges against the vacuum are HSE06's, with r²SCAN's shift by spin–orbit coupling. A slightly strained common cell, relaxed in r²SCAN+rVV10, adds the dipole that joining makes. It stands for a twisted or incommensurate stack, on which the spacing and binding depend. The sheets' mixing of states and screening of each other are left out, as are excitons, and an alloy is one ordered cell. All is in VASP, without spin polarisation.", "check_against_measurements": {"summary": "No barrier for electrons was scored against a measurement in this family. Five between dichalcogenides of Mo, W or Pt were missed by 0.07 eV on average (Baranowski 2017, Li 2021, Catanzaro 2023, Zhao 2024, Zhang 2025). The one that was found for another sheet, from MoS₂ into BN, is converted from two measurements for holes that disagree (Xing 2020, Huberich 2026), and the calculation is 1.3 eV under their mean. The barrier for holes failed its check, mostly through doubtful measurements that it missed by up to 2.8 eV, as from WSe₂ into SnS₂ (Zribi 2019). It was 0.4 to 0.5 eV too small into BN from three dichalcogenides (Ulstrup 2019, Sushko 2020, Magorrian 2022), and 0.4 too large from MoSe₂ into PbI₂ (Xiao 2020). From WS₂ into GaS it is 0.97 eV, against 0.58 for stoichiometric GaS and 0.92 for a sulphur-poor film (Lu 2021). The least change below is a guess from those misses. No binding energy was checked.", "properties": {"barrier for electrons": {"bar": "unchecked", "least_change_taken_as_resolved": "0.6 eV"}}, "failed": {"barrier for holes": "an error in a change of 1.12 eV, against a bar of 0.35 and 1.07 for predicting no change, mostly through three doubtful measurements among nine"}}, "first": {"name": "SbI3", "formula": "SbI3", "structure_type": "a honeycomb of octahedra, like BiI₃", "edges_against_the_facing_vacuum_eV": {"r2SCAN": {"valence": -6.303, "conduction": -3.848}, "HSE06": {"valence": -6.57, "conduction": -3.783}, "HSE06_with_spin_orbit_shift": {"valence": -6.431, "conduction": -4.015}}, "edges_in_this_cell's_zone": ["0.33 Å⁻¹ from Γ", "Γ"], "gap_eV": 2.416, "least_direct_gap_eV": 2.592, "vacuum_rise_from_far_to_facing_side_eV": 0.0, "before_relaxing": {"symbols": ["I", "I", "I", "Sb", "I", "I", "Sb", "I"], "cell": [[7.034205, 0.0, 0.0], [-3.517102, 6.0918, 0.0], [0.0, 0.0, 17.204883]], "positions": [[1.172367, 2.0306, 7.0], [2.344735, 0.0, 10.204883], [4.68947, -0.0, 7.0], [0.0, 4.0612, 8.602441], [2.344735, 4.0612, 10.204883], [-2.344735, 4.0612, 7.0], [3.517102, 2.0306, 8.602441], [-1.172367, 2.0306, 10.204883]]}, "relaxed": {"symbols": ["I", "I", "I", "Sb", "I", "I", "Sb", "I"], "cell": [[7.439989, 0.0, 0.0], [-3.719994, 6.443219, 0.0], [0.0, 0.0, 17.555142]], "positions": [[1.267696, 2.195714, 7.0], [2.535392, 0.0, 10.555142], [4.904597, 0.0, 7.0], [0.0, 4.295479, 8.777571], [2.452298, 4.247505, 10.555142], [-2.452298, 4.247505, 7.0], [3.719994, 2.14774, 8.777571], [-1.267696, 2.195714, 10.555142]]}}, "second": {"name": "WSi2N4", "formula": "WSi2N4", "structure_type": "seven planes, like MoSi₂N₄", "edges_against_the_facing_vacuum_eV": {"r2SCAN": {"valence": -5.199, "conduction": -2.913}, "HSE06": {"valence": -5.583, "conduction": -2.824}, "HSE06_with_spin_orbit_shift": {"valence": -5.598, "conduction": -2.868}}, "edges_in_this_cell's_zone": ["Γ", "K"], "gap_eV": 2.73, "least_direct_gap_eV": 2.76, "vacuum_rise_from_far_to_facing_side_eV": 0.0, "before_relaxing": {"symbols": ["N", "Si", "N", "W", "N", "Si", "N"], "cell": [[2.9484, 0.0, 0.0], [-1.4742, 2.553389, 0.0], [0.0, 0.0, 21.318539]], "positions": [[1.4742, 0.85113, 7.0], [0.0, 1.70226, 7.643982], [0.0, 1.70226, 9.463982], [0.0, 0.0, 10.659269], [0.0, 1.70226, 11.854557], [0.0, 1.70226, 13.674557], [1.4742, 0.85113, 14.318539]]}, "relaxed": {"symbols": ["N", "Si", "N", "W", "N", "Si", "N"], "cell": [[2.895136, 0.0, 0.0], [-1.447568, 2.507261, 0.0], [0.0, 0.0, 20.969224]], "positions": [[1.447568, 0.835754, 7.0], [0.0, 1.671507, 7.492922], [0.0, 1.671507, 9.227917], [0.0, -0.0, 10.484612], [0.0, 1.671507, 11.741307], [0.0, 1.671507, 13.476302], [1.447568, 0.835754, 13.969224]]}}, "alignment": "type II, with electrons in SbI₃ and holes in WSi₂N₄, 1.64 eV apart", "barriers_from_first_into_second_eV": {"electron": 1.091, "hole": -0.777}, "stack": {"principal_strains": [[-0.0103, -0.0103], [0.0106, 0.0106]], "spacing_A": 3.536, "rigid_binding_meV_per_A2": 13.85, "rise_of_second_sheet_by_the_dipole_eV": -0.056, "before_relaxing": {"symbols": ["I", "I", "I", "Sb", "I", "I", "Sb", "I", "I", "I", "I", "Sb", "I", "I", "Sb", "I", "I", "I", "I", "Sb", "I", "I", "Sb", "I", "N", "Si", "N", "W", "N", "Si", "N", "N", "Si", "N", "W", "N", "Si", "N", "N", "Si", "N", "W", "N", "Si", "N", "N", "Si", "N", "W", "N", "Si", "N", "N", "Si", "N", "W", "N", "Si", "N", "N", "Si", "N", "W", "N", "Si", "N", "N", "Si", "N", "W", "N", "Si", "N", "N", "Si", "N", "W", "N", "Si", "N", "N", "Si", "N", "W", "N", "Si", "N", "N", "Si", "N", "W", "N", "Si", "N", "N", "Si", "N", "W", "N", "Si", "N", "N", "Si", "N", "W", "N", "Si", "N", "N", "Si", "N", "W", "N", "Si", "N", "N", "Si", "N", "W", "N", "Si", "N", "N", "Si", "N", "W", "N", "Si", "N", "N", "Si", "N", "W", "N", "Si", "N", "N", "Si", "N", "W", "N", "Si", "N", "N", "Si", "N", "W", "N", "Si", "N", "N", "Si", "N", "W", "N", "Si", "N"], "cell": [[12.753719, 0.0, 0.0], [-6.376861, 11.045045, 0.0], [0.0, 0.0, 27.854366]], "positions": [[2.173099, 6.108724, 7.0], [-0.0, 4.854084, 10.555142], [-0.0, 2.50928, 7.0], [4.251239, 7.363364, 8.777571], [4.203759, 4.936322, 10.555142], [4.203759, 9.790405, 7.0], [2.12562, 3.681682, 8.777571], [2.173099, 8.618003, 10.555142], [-4.20376, 9.790405, 7.0], [6.376859, 8.535765, 10.555142], [6.376859, 6.190961, 7.0], [4.251239, 0.0, 8.777571], [-2.173101, 8.618004, 10.555142], [4.203759, 2.427042, 7.0], [-4.25124, 7.363364, 8.777571], [2.1731, 1.25464, 10.555142], [8.549959, 2.427042, 7.0], [6.376859, 1.172402, 10.555142], [-1e-06, 9.872643, 7.0], [-2.125621, 3.681682, 8.777571], [10.580619, 1.254641, 10.555142], [-2.173101, 6.108723, 7.0], [8.50248, 1e-06, 8.777571], [8.549959, 4.936322, 10.555142], [9.036229, 2.107727, 20.854366], [9.707477, 0.557546, 20.361444], [9.707477, 0.557546, 18.626449], [10.71435, 1.913954, 17.369754], [9.707477, 0.557546, 16.113059], [9.707477, 0.557546, 14.378064], [9.036229, 2.107727, 13.885142], [7.022483, 6.758272, 20.854366], [7.693732, 5.208091, 20.361444], [7.693732, 5.208091, 18.626449], [8.700604, 6.5645, 17.369754], [7.693732, 5.208091, 16.113059], [7.693732, 5.208091, 14.378064], [7.022483, 6.758272, 13.885142], [6.686859, 3.851681, 20.854366], [7.358108, 2.3015, 20.361444], [7.358108, 2.3015, 18.626449], [8.36498, 3.657909, 17.369754], [7.358108, 2.3015, 16.113059], [7.358108, 2.3015, 14.378064], [6.686859, 3.851681, 13.885142], [6.351235, 0.945091, 20.854366], [0.645623, 10.439954, 20.361444], [0.645623, 10.439954, 18.626449], [8.029356, 0.751318, 17.369754], [0.645623, 10.439954, 16.113059], [0.645623, 10.439954, 14.378064], [6.351235, 0.945091, 13.885142], [4.673113, 8.502227, 20.854366], [5.344362, 6.952045, 20.361444], [5.344362, 6.952045, 18.626449], [6.351235, 8.308454, 17.369754], [5.344362, 6.952045, 16.113059], [5.344362, 6.952045, 14.378064], [4.673113, 8.502227, 13.885142], [4.33749, 5.595636, 20.854366], [5.008738, 4.045455, 20.361444], [5.008738, 4.045455, 18.626449], [6.015611, 5.401863, 17.369754], [5.008738, 4.045455, 16.113059], [5.008738, 4.045455, 14.378064], [4.33749, 5.595636, 13.885142], [4.001866, 2.689045, 20.854366], [4.673115, 1.138864, 20.361444], [4.673115, 1.138864, 18.626449], [5.679987, 2.495273, 17.369754], [4.673115, 1.138864, 16.113059], [4.673115, 1.138864, 14.378064], [4.001866, 2.689045, 13.885142], [2.323744, 10.246181, 20.854366], [2.994993, 8.696, 20.361444], [2.994993, 8.696, 18.626449], [4.001865, 10.052409, 17.369754], [2.994993, 8.696, 16.113059], [2.994993, 8.696, 14.378064], [2.323744, 10.246181, 13.885142], [1.98812, 7.33959, 20.854366], [2.659369, 5.789409, 20.361444], [2.659369, 5.789409, 18.626449], [3.666241, 7.145818, 17.369754], [2.659369, 5.789409, 16.113059], [2.659369, 5.789409, 14.378064], [1.98812, 7.33959, 13.885142], [1.652496, 4.433, 20.854366], [2.323745, 2.882818, 20.361444], [2.323745, 2.882818, 18.626449], [3.330617, 4.239227, 17.369754], [2.323745, 2.882818, 16.113059], [2.323745, 2.882818, 14.378064], [1.652496, 4.433, 13.885142], [1.316872, 1.526409, 20.854366], [-4.38874, 11.021273, 20.361444], [-4.38874, 11.021273, 18.626449], [2.994993, 1.332636, 17.369754], [-4.38874, 11.021273, 16.113059], [-4.38874, 11.021273, 14.378064], [1.316872, 1.526409, 13.885142], [-0.361249, 9.083545, 20.854366], [0.309999, 7.533364, 20.361444], [0.309999, 7.533364, 18.626449], [1.316872, 8.889772, 17.369754], [0.309999, 7.533364, 16.113059], [0.309999, 7.533364, 14.378064], [-0.361249, 9.083545, 13.885142], [-0.696873, 6.176954, 20.854366], [-0.025624, 4.626773, 20.361444], [-0.025624, 4.626773, 18.626449], [0.981248, 5.983182, 17.369754], [-0.025624, 4.626773, 16.113059], [-0.025624, 4.626773, 14.378064], [-0.696873, 6.176954, 13.885142], [-1.032497, 3.270363, 20.854366], [-0.361248, 1.720182, 20.361444], [-0.361248, 1.720182, 18.626449], [0.645624, 3.076591, 17.369754], [-0.361248, 1.720182, 16.113059], [-0.361248, 1.720182, 14.378064], [-1.032497, 3.270363, 13.885142], [11.385598, 0.363772, 20.854366], [5.679986, 9.858636, 20.361444], [5.679986, 9.858636, 18.626449], [0.31, 0.17, 17.369754], [5.679986, 9.858636, 16.113059], [5.679986, 9.858636, 14.378064], [11.385598, 0.363772, 13.885142], [-2.710619, 10.827499, 20.854366], [-2.03937, 9.277318, 20.361444], [-2.03937, 9.277318, 18.626449], [-1.032498, 10.633727, 17.369754], [-2.03937, 9.277318, 16.113059], [-2.03937, 9.277318, 14.378064], [-2.710619, 10.827499, 13.885142], [-3.046243, 7.920909, 20.854366], [-2.374994, 6.370727, 20.361444], [-2.374994, 6.370727, 18.626449], [-1.368122, 7.727136, 17.369754], [-2.374994, 6.370727, 16.113059], [-2.374994, 6.370727, 14.378064], [-3.046243, 7.920909, 13.885142], [9.371852, 5.014318, 20.854366], [10.043101, 3.464137, 20.361444], [10.043101, 3.464137, 18.626449], [-1.703746, 4.820545, 17.369754], [10.043101, 3.464137, 16.113059], [10.043101, 3.464137, 14.378064], [9.371852, 5.014318, 13.885142], [7.358107, 9.664863, 20.854366], [8.029356, 8.114682, 20.361444], [8.029356, 8.114682, 18.626449], [-3.717491, 9.471091, 17.369754], [8.029356, 8.114682, 16.113059], [8.029356, 8.114682, 14.378064], [7.358107, 9.664863, 13.885142]]}, "relaxed": {"symbols": ["I", "I", "I", "Sb", "I", "I", "Sb", "I", "I", "I", "I", "Sb", "I", "I", "Sb", "I", "I", "I", "I", "Sb", "I", "I", "Sb", "I", "N", "Si", "N", "W", "N", "Si", "N", "N", "Si", "N", "W", "N", "Si", "N", "N", "Si", "N", "W", "N", "Si", "N", "N", "Si", "N", "W", "N", "Si", "N", "N", "Si", "N", "W", "N", "Si", "N", "N", "Si", "N", "W", "N", "Si", "N", "N", "Si", "N", "W", "N", "Si", "N", "N", "Si", "N", "W", "N", "Si", "N", "N", "Si", "N", "W", "N", "Si", "N", "N", "Si", "N", "W", "N", "Si", "N", "N", "Si", "N", "W", "N", "Si", "N", "N", "Si", "N", "W", "N", "Si", "N", "N", "Si", "N", "W", "N", "Si", "N", "N", "Si", "N", "W", "N", "Si", "N", "N", "Si", "N", "W", "N", "Si", "N", "N", "Si", "N", "W", "N", "Si", "N", "N", "Si", "N", "W", "N", "Si", "N", "N", "Si", "N", "W", "N", "Si", "N", "N", "Si", "N", "W", "N", "Si", "N"], "cell": [[12.753719, 0.0, 0.0], [-6.376861, 11.045045, 0.0], [0.0, 0.0, 28.055304]], "positions": [[2.161701, 6.114281, 7.001292], [0.000445, 4.868161, 10.589222], [-0.001965, 2.49619, 7.000423], [4.251969, 7.364928, 8.79277], [4.211248, 4.925755, 10.58408], [4.215671, 9.795727, 7.000764], [2.127404, 3.681878, 8.79263], [2.162143, 8.611741, 10.58934], [-4.215083, 9.796956, 7.000337], [6.37567, 8.548862, 10.589957], [6.376909, 6.178736, 7.001228], [4.250067, 0.000422, 8.79258], [-2.159198, 8.614595, 10.587104], [4.214412, 2.433881, 7.0], [-4.251751, 7.363289, 8.79299], [2.165523, 1.246349, 10.588091], [8.539576, 2.433882, 7.000416], [6.377507, 1.184575, 10.581069], [0.001996, 9.85966, 7.000419], [10.628503, 3.679549, 8.792538], [10.593677, 1.248736, 10.588725], [-2.162589, 6.11574, 7.001253], [8.501209, -0.000273, 8.792308], [8.534094, 4.930814, 10.582286], [9.035967, 2.107172, 21.054718], [9.707445, 0.557427, 20.572529], [9.707328, 0.557208, 18.835173], [10.713839, 1.913732, 17.587708], [9.708057, 0.558111, 16.338119], [9.706518, 0.557851, 14.600115], [9.034365, 2.108592, 14.121407], [7.022212, 6.758139, 21.054237], [7.694027, 5.208305, 20.572572], [7.694248, 5.208465, 18.83557], [8.700935, 6.565122, 17.58713], [7.692984, 5.207565, 16.339185], [7.694067, 5.208472, 14.602934], [7.02249, 6.756764, 14.120452], [6.687238, 3.851811, 21.055019], [7.358504, 2.301712, 20.572857], [7.357988, 2.301605, 18.835451], [8.364602, 3.658039, 17.588085], [7.358175, 2.303691, 16.340424], [7.359273, 2.302918, 14.604391], [6.687169, 3.851916, 14.115712], [6.350966, 0.945221, 21.054765], [0.645689, 10.43999, 20.572424], [0.646117, 10.439766, 18.835617], [8.029848, 0.751319, 17.586714], [0.646347, 10.438146, 16.339498], [0.646236, 10.440432, 14.6023], [6.351023, 0.946355, 14.134787], [4.674122, 8.502294, 21.054681], [5.343961, 6.952216, 20.572616], [5.343721, 6.951832, 18.835378], [6.351307, 8.308574, 17.587373], [5.344954, 6.952952, 16.339322], [5.345038, 6.95323, 14.602445], [4.673487, 8.502794, 14.120283], [4.337347, 5.595568, 21.055125], [5.008681, 4.045433, 20.57239], [5.008536, 4.044633, 18.835183], [6.015425, 5.401857, 17.587317], [5.009692, 4.044133, 16.338495], [5.00933, 4.045465, 14.602106], [4.338908, 5.597047, 14.130596], [4.001611, 2.689067, 21.055044], [4.673043, 1.138918, 20.572826], [4.673165, 1.138141, 18.835536], [5.67988, 2.494874, 17.587645], [4.671647, 1.139111, 16.33979], [4.672401, 1.139128, 14.602741], [4.00305, 2.689201, 14.117733], [2.323761, 10.245605, 21.055], [2.995732, 8.695471, 20.57263], [2.995241, 8.695761, 18.835188], [4.002035, 10.052329, 17.586234], [2.99482, 8.695691, 16.337443], [2.995303, 8.696452, 14.598978], [2.32301, 10.247438, 14.12064], [1.988533, 7.339708, 21.054711], [2.659062, 5.789286, 20.572843], [2.65887, 5.789493, 18.835379], [3.666195, 7.14541, 17.586706], [2.658299, 5.789347, 16.339318], [2.659116, 5.788686, 14.602732], [1.987551, 7.337726, 14.121382], [1.652755, 4.433, 21.05501], [2.323875, 2.882717, 20.572681], [2.32396, 2.882414, 18.834741], [3.330496, 4.238952, 17.586854], [2.324471, 2.882332, 16.337838], [2.324332, 2.882903, 14.599955], [1.653601, 4.432502, 14.119446], [1.316293, 1.527334, 21.054627], [-4.388514, 11.021869, 20.572759], [-4.388482, 11.021471, 18.835382], [2.995125, 1.332938, 17.587226], [-4.388027, 11.021586, 16.338939], [-4.38809, 11.021354, 14.60217], [1.314204, 1.527032, 14.126518], [-0.361634, 9.084395, 21.05439], [0.31049, 7.534425, 20.572565], [0.310691, 7.533857, 18.834994], [1.317009, 8.889472, 17.586896], [0.309749, 7.533986, 16.338144], [0.310045, 7.534174, 14.601297], [-0.36065, 9.084165, 14.116862], [-0.695667, 6.176991, 21.054371], [-0.025497, 4.626424, 20.572055], [-0.02579, 4.62614, 18.834953], [0.980469, 5.983031, 17.586892], [-0.026739, 4.626506, 16.336913], [-0.025617, 4.625465, 14.598334], [-0.696873, 6.177996, 14.119649], [-1.032617, 3.270851, 21.054427], [-0.362008, 1.720532, 20.572695], [-0.361607, 1.720007, 18.835753], [0.645319, 3.07599, 17.586665], [-0.362446, 1.720193, 16.339937], [-0.363097, 1.720467, 14.603481], [-1.034054, 3.26916, 14.120819], [11.385546, 0.363651, 21.0548], [5.680261, 9.858728, 20.572516], [5.679925, 9.858527, 18.835223], [0.310072, 0.169927, 17.587479], [5.680589, 9.857955, 16.338819], [5.680491, 9.858177, 14.602036], [11.386542, 0.362541, 14.122689], [-2.710822, 10.827863, 21.055304], [-2.040519, 9.277495, 20.572722], [-2.0399, 9.277986, 18.834895], [-1.032165, 10.633149, 17.586671], [-2.03868, 9.277485, 16.337222], [-2.040466, 9.277404, 14.599407], [-2.710326, 10.82812, 14.119027], [-3.046551, 7.920331, 21.054818], [-2.374501, 6.370321, 20.573175], [-2.374718, 6.3704, 18.835656], [-1.367878, 7.727898, 17.587925], [-2.37363, 6.370907, 16.340761], [-2.374846, 6.369875, 14.604471], [-3.047579, 7.917956, 14.126282], [9.371989, 5.014223, 21.054867], [10.042139, 3.464178, 20.57265], [10.04283, 3.464083, 18.835742], [-1.703995, 4.820802, 17.587492], [10.042894, 3.463077, 16.340353], [10.042488, 3.463418, 14.602986], [9.373043, 5.014008, 14.132], [-5.395244, 9.665208, 21.054458], [8.029378, 8.114856, 20.572183], [8.029837, 8.115333, 18.83504], [-3.716903, 9.471303, 17.586529], [8.028699, 8.115323, 16.33826], [8.028785, 8.113919, 14.600802], [-5.394361, 9.665952, 14.119835]]}}, "run_times": ["r²SCAN+rVV10 relaxation of a free sheet in VASP, on 5×5 k-points (8 atoms): 1,264 s on 16 vCPUs (Intel Xeon).", "r²SCAN and HSE06 bands of a free sheet in VASP, on 6×6 k-points (8 atoms): 118 s on 60 vCPUs (AMD EPYC).", "r²SCAN bands of a free sheet with spin–orbit coupling in VASP, on 6×6 k-points (8 atoms): 300 s on 60 vCPUs (Intel Xeon).", "r²SCAN+rVV10 relaxation of a free sheet in VASP, on 11×11 k-points (7 atoms): 219 s on 16 vCPUs (AMD EPYC).", "r²SCAN and HSE06 bands of a free sheet in VASP, on 18×18 k-points (7 atoms): 476 s on 16 vCPUs (Intel Xeon).", "r²SCAN bands of a free sheet with spin–orbit coupling in VASP, on 36×36 k-points (7 atoms): 925 s on 16 vCPUs (AMD EPYC).", "r²SCAN+rVV10 search for the stack's spacing in VASP, on 2×2 k-points (157 atoms): 1,884 s on 60 vCPUs (Intel Xeon).", "r²SCAN+rVV10 relaxation of the stack in VASP, on 2×2 k-points (157 atoms): 4,711 s on 60 vCPUs (AMD EPYC).", "r²SCAN+rVV10 energy and dipole of the stack in VASP, on 2×2 k-points (157 atoms): 2,056 s on 60 vCPUs (AMD EPYC).", "r²SCAN+rVV10 energy and dipole of the stack's lower sheet in VASP, on 2×2 k-points (24 atoms): 291 s on 60 vCPUs (AMD EPYC).", "r²SCAN+rVV10 energy and dipole of the stack's upper sheet in VASP, on 2×2 k-points (133 atoms): 1,890 s on 60 vCPUs (AMD EPYC)."]}